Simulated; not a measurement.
{"formula": "Rb2Cu2NpTe4", "space_group": "C2/m", "property": "magnetic ground state among collinear orders", "method": {"name": "r²SCAN+rVV10", "program": "dft", "known_error": "On compounds of Ce, Yb and the actinides in our tests, it told rightly whether a magnet has a net moment or is an antiferromagnet in 29 of 41, and gave moments to 30 of 43 that have no magnetic order."}, "notes": ["The moments are spins alone, and a site's is that within a sphere whose radius is about 0.4 of its atom's shortest bond.", "A label such as Te1 counts that element's sites, in the structure's order.", "The values with spin–orbit coupling rest on a further run, with no atom moved and the spins started along c. All the others leave it out. A small change in an actinide's spin doesn't show that the coupling matters little.", "A partly filled 5f shell has several states in r²SCAN, and a calculation can end in one that is up to 0.1 eV per atom above the lowest, with another gap and another ranking of the magnetic orders.", "The moments on neptunium are the spins alone, without the orbital moment, which opposes the spin and is usually as large or larger. The real moments on neptunium, and their order, may be quite different, or they may vanish."], "caution": "Some of these results are doubtful; see the notes after them.", "values": {"magnetic_order": "antiferromagnetic", "kind_of_order_is_decided_in_this_method": true, "net_moment_μB_per_formula_unit": 0.0, "site_moments_μB": {"Np": [3.38, -3.38], "Te1": [0.05, -0.05]}, "with_spin_orbit": {"sizes_of_spin_moments_μB": {"Np": 3.19}}, "without_it_on_the_same_k_points": {"sizes_of_spin_moments_μB": {"Np": 3.38}}, "list_of_orders": [{"order": "the ground state's order (spins opposed in all of the Np–Np pairs at 4.36 Å, half at 8.22 Å and all at 8.57 Å)", "energy_meV_per_magnetic_atom": -15.2}, {"order": "spins opposed in all of the Np–Np pairs at 4.36 Å, half at 8.22 Å and none at 8.57 Å", "energy_meV_per_magnetic_atom": -14.5}, {"order": "spins opposed in none of the Np–Np pairs at 4.36 Å, all at 8.22 Å and all at 8.57 Å", "energy_meV_per_magnetic_atom": -10.9}, {"order": "spins opposed in none of the Np–Np pairs at 4.36 Å, all at 8.22 Å and none at 8.57 Å", "energy_meV_per_magnetic_atom": -10.6}, {"order": "parallel spins", "energy_meV_per_magnetic_atom": 0}]}, "structure": {"cell": {"a": 15.854, "b": 4.36, "c": 8.569, "beta": 109.13}, "sites": [["Rb", "4i", 0.1356, 0, 0.5588], ["Cu", "4i", 0.3188, 0, 0.0111], ["Np", "2a", 0, 0, 0], ["Te", "4i", 0.2005, 0, 0.1729], ["Te", "4i", 0.4776, 0, 0.2355]], "relaxed_in": "r²SCAN+rVV10", "starting_structure": "a calculated one from the Alexandria database"}, "ground_state": {"method": "r²SCAN+rVV10", "program": "dft", "energy_above_hull_meV_per_atom": 3}, "notes_on_the_results": {"notes": ["By their coarse meshes of k-points, the list's energies can be several meV off.", "Spins are opposed in all of the Np–Np pairs at 4.36 Å. The spins form alternating (1 1 −1) layers, 3.9 Å apart.", "This is the lowest state found from six collinear starts. The list's distances and energies, per Np, are from rougher runs with fewer k-points, on the structure relaxed from parallel spins. With the full k-points, and relaxed only where that promised a gain, this state lies 15.0 meV per Np below parallel spins. Relaxing this order promised next to no gain, so its structure is the one to which the parallel start relaxed. The list leaves out further states, from −0.7 up.", "The ground state's band edges weren't searched for again with spin–orbit coupling, so its gap with that may be too wide.", "In r²SCAN+rVV10, a gap as narrow as this crystal's is often half the real one, or less."]}}